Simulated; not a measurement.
{"formula": "TaFeRhPt", "space_group": "Pmmm", "property": "Bader charges", "method": {"name": "r²SCAN, with Bader's analysis of the density", "program": "our DFT code", "known_error": "In our tests on over 100 crystals, our DFT code's and VASP's mean charges of an element differed by 0.01 e in the median, and by about 0.3 e at most, in perchlorates, where our DFT code's match a calculation with all the electrons."}, "notes": ["A Bader charge is not an oxidation state: in a salt it's usually smaller, and in an alloy it also counts how the atoms share the space.", "Our own script averages the atoms' charges, and gives any maximum of the density on a bond between two like atoms of a non-metal or metalloid to those atoms.", "Electrons between the atoms, as in an electride, count as an atom's unless the density has a maximum there.", "The values leave out spin–orbit coupling.", "The remaining notes are on the crystal's structure and ground state.", "r²SCAN puts the magnetic metals Cr, Fe and Co too low in energy beside many of their compounds, so one that has been made can seem unstable, most of all where that element is among its competing phases.", "r²SCAN can give a metal moments that are too large, or that the real one lacks, and can choose the wrong order."], "values": {"mean_charges_e": {"Ta": 1.5, "Fe": 0.32, "Rh": -0.66, "Pt": -1.16}, "mean_basin_volumes_Å3": {"Ta": 12.5, "Fe": 11.0, "Rh": 15.8, "Pt": 18.4}}, "structure": {"cell": {"a": 3.817, "b": 3.831, "c": 3.943}, "sites": [["Ta", "1a", 0, 0, 0], ["Fe", "1d", 0.5, 0, 0.5], ["Rh", "1f", 0.5, 0.5, 0], ["Pt", "1g", 0, 0.5, 0.5]], "relaxed_in": "r²SCAN", "starting_structure": "a calculated one from the Alexandria database"}, "ground_state": {"method": "r²SCAN", "program": "our DFT code", "energy_above_hull_meV_per_atom": 16, "magnetic_order": "ferromagnetic"}, "run_times": {"this_property": ["Our DFT code, r²SCAN single point with Bader charges (4 atoms, 3,456 k-points, spin-polarised): 46 s on 16 vCPUs (AMD EPYC)."]}}